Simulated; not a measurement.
{"guest": "H", "face": "tetragonal WSi₂(112)", "about": "H in place of Si, from the face inwards. That bears on whether it gathers at the face of a growing film of WSi2, or is buried in it. The face was cut from the crystal with a = 3.23, c = 7.86 Å, with Si outermost. Its outer atoms shift off their symmetric places, in patterns that lie within 0.02 eV a cell of one another.", "method": "Plane-wave PAW DFT in VASP 6.6.1, with its usual datasets at 450 eV. rev-vdW-DF2 made the structures, from the proposals of the learned potential PET-MAD. RPBE, BEEF-vdW and r²SCAN+rVV10 are single points on those, with all lengths scaled to each one's own lattice. The face is an ideal one, in a small cell with no other defect, and energies are electronic unless they say otherwise. The slab is W20Si48, 10.4 Å thick with its lowest 20 atoms held, in a cell of 0.83 nm² by 24 Å. Its k-mesh is 3×2 shifted for structures and 4×4 shifted for energies, which are extrapolated from a Gaussian smearing of 0.2 eV, and have a dipole correction. The slab's runs have no spin, and each state was tested for a magnet from one start in rev-vdW-DF2. Against rev-vdW-DF2's, lengths are +0.5% in RPBE, +0.0% in BEEF-vdW, -0.6% in r²SCAN+rVV10. The guest is counted from ½ H2, in the gas, and the atom that it replaces from solid Si, which needn't be in equilibrium with this compound.", "search": "One Si atom was replaced in each of 4 of its planes. At each site, PET-MAD relaxed 32 starts up to 1.5 Å off the site, and DFT the lowest one or two that stayed within 2.4 Å of it and left the other atoms on theirs. Any structure in which whole planes of the film had slid was set aside, even if lower, since these values are for the unfaulted film. The guest may be lower between the atoms, on top of the face, or where a neighbour has filled the site, none of which is sought here, and nor is any barrier.", "known_errors": ["Our check against measurements, mostly quoted ones, had only lone atoms in pure metals, with no halogen and only two on a lattice site. It added the interstitials' zero-point energies. For the deepest H's energy against the enthalpy of solution in the bulk, in 14 cases (H), rev-vdW-DF2 was off by a mean 0.11 eV (24% of their mean size), and by 21% in the changes between them, which met our mark. The first figure is 42% in RPBE, 52% in BEEF-vdW and 23% in r²SCAN+rVV10. For the face's state against the deepest, beside the enthalpy of segregation, in 15 cases (C, S, Si and H), rev-vdW-DF2 was off by a mean 0.29 eV (23% of their mean size), and by 56% in the changes between them, which missed our mark. The first figure is 25% in RPBE, 25% in BEEF-vdW and 30% in r²SCAN+rVV10. Those on a lattice site were off by 0.70 eV (50%) and 0.75 eV (79%), against measurements that we had marked beforehand as weak.", "In random samples, the differences between a case's states and tops moved by a mean 0.01 eV (1% of their mean size) and at most 0.10 eV, in 174 cases, with two more k-points each way in rev-vdW-DF2. Lone atoms' formation energies then moved by a mean 0.01 eV (1% of their mean size) and at most 0.14 eV, in 171 cases. The Bader charges' grid wasn't tested.", "Our DFT code, a second code with its own datasets, differed on the energies between states and tops by a mean 0.02 eV (1% of their mean size) and at most 0.14 eV, in 122 cases, and in r²SCAN+rVV10 by a mean 0.02 eV (1% of their mean size) and at most 0.15 eV, in 122 cases. It didn't repeat the formation energies.", "On lattice sites, a larger slab moved those differences in rev-vdW-DF2 by a mean 0.11 eV (13% of their mean size) and at most 0.53 eV, in 18 cases, and the formation energies by a mean 0.09 eV (5% of their mean size) and at most 0.59 eV, in 20 cases.", "Between the atoms, a larger slab moved those differences in rev-vdW-DF2 by a mean 0.08 eV (4% of their mean size) and at most 0.37 eV, in 9 cases, and the formation energies by a mean 0.05 eV (4% of their mean size) and at most 0.20 eV, in 9 cases.", "With three times the starts, on the same potential, 1 of 119 states and 1 of 15 tops were new or over 0.05 eV lower."], "sites": [{"site_under_the_outermost_atoms_Å": 0.0, "the_guest_lies": "at the side of the vacancy, whose own cost these energies include", "formation_energy_eV": {"rev-vdW-DF2": 0.38, "RPBE": 0.46, "BEEF-vdW": 0.49, "r²SCAN+rVV10": 0.39, "range": "0.11 eV, 26% of their mean size", "signs": "agree"}, "energy_over_that_at_4.4_Å_eV": {"rev-vdW-DF2": -1.83, "RPBE": -1.8, "BEEF-vdW": -1.96, "r²SCAN+rVV10": -1.85, "range": "0.16 eV, 9% of their mean size", "signs": "agree"}, "in_rev-vdW-DF2": {"move_off_the_site_Å": 1.3, "height_over_the_clean_face's_outermost_atoms_Å": 0.22, "nearest_neighbours_Å": {"W": [1.75]}, "bader_charge_e": -0.3, "largest_move_of_a_film_atom_Å": 0.3, "it_and_its_neighbours_Å": "H 0.00 0.00 0.22; W 0.01 -0.99 -1.22"}}, {"site_under_the_outermost_atoms_Å": 0.5, "the_guest_lies": "at the side of the vacancy, whose own cost these energies include", "formation_energy_eV": {"rev-vdW-DF2": 0.72, "RPBE": 0.77, "BEEF-vdW": 0.79, "r²SCAN+rVV10": 0.63, "range": "0.16 eV, 22% of their mean size", "signs": "agree"}, "energy_over_that_at_4.4_Å_eV": {"rev-vdW-DF2": -1.49, "RPBE": -1.49, "BEEF-vdW": -1.66, "r²SCAN+rVV10": -1.61, "range": "0.17 eV, 11% of their mean size", "signs": "agree"}, "in_rev-vdW-DF2": {"move_off_the_site_Å": 1.62, "height_over_the_clean_face's_outermost_atoms_Å": 0.12, "nearest_neighbours_Å": {"Si": [1.75], "W": [1.88]}, "bader_charge_e": -0.46, "largest_move_of_a_film_atom_Å": 0.33, "it_and_its_neighbours_Å": "H 0.00 0.00 0.12; Si -1.12 -1.34 -0.05; W -0.86 0.98 -1.23"}}, {"site_under_the_outermost_atoms_Å": 2.5, "the_guest_lies": "at the side of the vacancy, whose own cost these energies include", "formation_energy_eV": {"rev-vdW-DF2": 1.68, "RPBE": 1.77, "BEEF-vdW": 1.94, "r²SCAN+rVV10": 1.74, "range": "0.26 eV, 15% of their mean size", "signs": "agree"}, "energy_over_that_at_4.4_Å_eV": {"rev-vdW-DF2": -0.52, "RPBE": -0.5, "BEEF-vdW": -0.51, "r²SCAN+rVV10": -0.51, "range": "0.02 eV, 4% of their mean size", "signs": "agree"}, "in_rev-vdW-DF2": {"move_off_the_site_Å": 1.07, "height_over_the_clean_face's_outermost_atoms_Å": -3.36, "nearest_neighbours_Å": {"W": [1.87, 1.95], "Si": [2.28, 2.3]}, "bader_charge_e": -0.29, "largest_move_of_a_film_atom_Å": 0.9, "it_and_its_neighbours_Å": "H 0.00 0.00 -3.36; W -0.66 -0.08 -5.11; W 1.62 1.06 -3.14; Si -0.69 2.15 -3.73; Si 1.64 -1.21 -4.43"}}, {"site_under_the_outermost_atoms_Å": 4.4, "the_guest_lies": "at the side of the vacancy, whose own cost these energies include", "formation_energy_eV": {"rev-vdW-DF2": 2.21, "RPBE": 2.26, "BEEF-vdW": 2.45, "r²SCAN+rVV10": 2.24, "range": "0.24 eV, 10% of their mean size", "signs": "agree"}, "in_rev-vdW-DF2": {"move_off_the_site_Å": 0.86, "height_over_the_clean_face's_outermost_atoms_Å": -4.05, "nearest_neighbours_Å": {"W": [1.78]}, "bader_charge_e": -0.27, "largest_move_of_a_film_atom_Å": 0.35, "it_and_its_neighbours_Å": "H 0.00 0.00 -4.05; W -0.03 -1.53 -3.13"}}], "doubts": ["Some of these results are doubtful; see the notes after them."], "notes_on_the_results": {"doubts": ["The state at 0.5 Å has a whole plane of the film shifted sideways by 0.3 Å, so its energy may depend on the slab's size."]}, "run_times": ["rev-vdW-DF2 single points on a crystal at several volumes in VASP, 2 runs (2 to 3 atoms): 327 to 395 s each on 16 vCPUs (AMD EPYC, Intel Xeon).", "RPBE single points on a crystal at several volumes in VASP, 2 runs (2 to 3 atoms): 23 to 76 s each on 16 vCPUs (AMD EPYC, Intel Xeon).", "BEEF-vdW single points on a crystal at several volumes in VASP, 2 runs (2 to 3 atoms): 395 to 552 s each on 16 vCPUs (AMD EPYC).", "r²SCAN+rVV10 single points on a crystal at several volumes in VASP, 2 runs (2 to 3 atoms): 250 to 367 s each on 16 vCPUs (AMD EPYC).", "a search with the learned potential PET-MAD, 5 runs (68 atoms): 58 to 108 s each on 16 vCPUs (AMD EPYC).", "rev-vdW-DF2 relaxation of a slab in VASP, with the learned potential PET-MAD choosing the steps, 9 runs (68 atoms): 440 to 1,125 s each on 16 vCPUs (AMD EPYC).", "rev-vdW-DF2 single point on a slab in VASP, with Bader's charges by critic2, 6 runs (68 atoms): 373 to 607 s each on 16 vCPUs (AMD EPYC, Intel Xeon).", "RPBE, BEEF-vdW and r²SCAN+rVV10 single points on a slab in VASP, 5 runs (68 atoms): 2,640 to 3,393 s each on 16 vCPUs (AMD EPYC, Intel Xeon).", "rev-vdW-DF2 test for spin in VASP, 5 runs (68 atoms): 742 to 1,480 s each on 16 vCPUs (AMD EPYC, Intel Xeon).", "rev-vdW-DF2 relaxation of a molecule, and its single points in four functionals, in VASP (2 atoms): 132 s on 16 vCPUs (AMD EPYC)."]}